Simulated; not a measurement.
{"formula": "TaVB2", "space_group": "Amm2", "property": "orbital make-up of the electronic states", "method": {"name": "r²SCAN, with Löwdin's projections of the states", "program": "our DFT code", "known_error": "In our tests on 61 crystals, our DFT code and VASP agreed within 0.05 eV on a centre and 1 point on a share nine times in ten, but another choice of orbitals often changes a share by 10 to 60% of itself, and typically moves a centre by 0.1 eV, or by 0.3 for an early metal's d and 0.7 for a metal's p."}, "notes": ["Our DFT code projects the states on free atoms' orbitals, made orthogonal by Löwdin's method, and our own script averages over energy, so counts and shares are approximate.", "A shell's centre is the mean energy of the middle 80% of its filled states, over all its element's atoms, and its marks are the means around their 10% and 90% points. Its count includes its share of the bonds, so a formally empty shell has one too.", "Energies are from the Fermi level, and states are counted down to −17 eV. A shell may have gaps between its marks, so its centre is a mean and needn't be a level. Weight in a distant band can pull a mark far out, and the centre too.", "Densities of states are of both spins, and are converged to about 5%, except beside narrow peaks and in dips. Those at the Fermi level are averaged over about 0.1 eV, so beside a steep edge they take in its tail.", "The rest of the states lies in shells that aren't named, such as most elements' outer s, or in no orbital, as between the atoms. Most metals' empty p shells aren't projected on, so their neighbours' counts and shares take in part of that weight.", "These states are calculated without spin–orbit coupling, which would split Ta 5d."], "structure": {"cell": {"a": 3.06, "b": 3.171, "c": 8.381}, "sites": [["Ta", "2a", 0, 0, 0], ["V", "2b", 0.5, 0, 0.2925], ["B", "2a", 0, 0, 0.7135], ["B", "2b", 0.5, 0, 0.5943]], "relaxed_in": "r²SCAN", "starting_structure": "a calculated one from the Alexandria database"}, "values": {"filled_shells": {"Ta 5d": {"electrons_per_atom": 4.0, "centre_eV": -3.5, "lower_mark_eV": -7.9, "upper_mark_eV": -1.1}, "V 3d": {"electrons_per_atom": 3.9, "centre_eV": -2.43, "lower_mark_eV": -5.7, "upper_mark_eV": -0.7}, "B 2p": {"electrons_per_atom": 2.6, "centre_eV": -4.75, "lower_mark_eV": -9.0, "upper_mark_eV": -2.4}}, "states_at_the_fermi_level_per_eV_per_atom": 0.25, "mean_states_per_eV_per_atom_in_ranges_from_the_fermi_level": {"−1.5 to 0 eV": 0.31, "−0.3 to 0 eV": 0.19, "0 to 0.3 eV": 0.31, "0 to 1.5 eV": 0.43}, "shares_at_the_fermi_level_percent": {"V 3d": 62, "Ta 5d": 28, "B 2p": 8, "the rest": 3}, "states_at_the_fermi_level_per_eV_per_atom_of_its_element": {"Ta 5d": 0.28, "V 3d": 0.62, "B 2p": 0.038}}, "ground_state": {"method": "r²SCAN", "program": "our DFT code", "energy_above_hull_meV_per_atom": 30, "magnetic_order": "none"}, "notes_on_the_results": {"notes": ["Within 1.5 eV of the Fermi level the density of states, per eV and atom and averaged over about 0.1 eV, is highest (0.58) at the upper end of that range. Within 1.5 eV of the Fermi level it is lowest (0.17) at −0.25 eV."]}, "run_times": {"this_property": ["Our DFT code, r²SCAN single point with density of states (4 atoms, 12×12×12 k-mesh, 10,164-point k-mesh for the density of states): 17 s on 16 vCPUs (AMD EPYC)."]}}